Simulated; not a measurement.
{"formula": "BaAg2O4", "space_group": "I4_1/a", "property": "spin–orbit splittings at the band edges", "method": {"name": "r²SCAN with spin–orbit coupling", "program": "dft", "known_error": "In our tests on 11 semiconductors with no atom heavier than tellurium, r²SCAN's split-off energies were typically 5% under the measured ones (in Carrier and Wei, arXiv:cond-mat/0403409), while its gaps are usually too narrow, and its spin splittings have had only one test against measurement (Sakano et al., arXiv:1205.3005)."}, "notes": ["The bands, and so the gap, were made self-consistent with spin–orbit coupling, with no atom moved.", "The crystal has an inversion, which with time reversal keeps every level twofold, so no band's spins are split.", "Coordinates of k are in the reciprocal axes of the conventional cell.", "The remaining notes are on the crystal's structure and ground state.", "In our tests on oxides and fluorides of Cu or Ag that is beyond divalent, the gap in r²SCAN was typically 45 to 65% narrower than HSE06's, which may itself be too wide."], "values": {"r²SCAN_gap_without_the_coupling_eV": 1.31, "r²SCAN_gap_with_the_coupling_eV": 1.3, "valence_top_at": "near k = (0.42, 0.33, 0)", "conduction_bottom_at": "near k = (0, 0, 0.5)", "valence_spin_splitting_meV": 0, "valence_spin_splitting_coefficient_α_eV_Å": 0, "conduction_spin_splitting_meV": 0, "conduction_spin_splitting_coefficient_α_eV_Å": 0}, "structure": {"origin_choice": 2, "cell": {"a": 6.41, "c": 10.29}, "sites": [["Ag", "8c", 0, 0, 0], ["Ba", "4b", 0, 0.25, 0.625], ["O", "16f", 0.1413, 0.0159, 0.8267]], "relaxed_in": "r²SCAN", "starting_structure": "a calculated one from the Open Quantum Materials Database"}, "ground_state": {"method": "r²SCAN", "program": "dft", "energy_above_hull_meV_per_atom": 0, "magnetic_order": "none"}, "notes_on_the_results": {"notes": ["Without the coupling, neither edge is a threefold level that lies clear of the other bands, so no split-off energy is given."]}, "run_times": {"this_property": ["r²SCAN+SOC single point with band energies (14 atoms, 4×4×4 k-mesh, with a search for the band edges over many further k-points): 16 s on 16 vCPUs (Intel Xeon)."]}}